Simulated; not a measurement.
{"formula": "Ni12SiAs3", "space_group": "P4/mmm", "property": "Bader charges", "method": {"name": "r²SCAN, with Bader's analysis of the density", "program": "our DFT code", "known_error": "In our tests on over 100 crystals, our DFT code's and VASP's mean charges of an element differed by 0.01 e in the median, and by about 0.3 e at most, in perchlorates, where our DFT code's match a calculation with all the electrons."}, "notes": ["Sites are numbered by element in the order of the structure's list, and are given only where an element's atoms differ by 0.05 e or more.", "A Bader charge is not an oxidation state: in a salt it's usually smaller, and in an alloy it also counts how the atoms share the space.", "Our own script averages the atoms' charges, and gives any maximum of the density on a bond between two like atoms of a non-metal or metalloid to those atoms.", "Electrons between the atoms, as in an electride, count as an atom's unless the density has a maximum there."], "caution": "The crystal's structure or ground state is in some doubt; see the notes after the results.", "values": {"mean_charges_e": {"Ni": 0.01, "Si": 0.44, "As": -0.17}, "charges_of_unlike_sites_e": {"Ni1": -0.09, "Ni2": 0.06, "Ni3": 0.05, "Ni4": -0.05, "Ni5": 0.06}, "mean_basin_volumes_Å3": {"Ni": 10.3, "Si": 10.9, "As": 13.9}}, "structure": {"cell": {"a": 3.527, "c": 14.153}, "sites": [["Ni", "1a", 0, 0, 0], ["Ni", "1b", 0, 0, 0.5], ["Ni", "2g", 0, 0, 0.2471], ["Ni", "4i", 0, 0.5, 0.1196], ["Ni", "4i", 0, 0.5, 0.3732], ["Si", "1c", 0.5, 0.5, 0], ["As", "1d", 0.5, 0.5, 0.5], ["As", "2h", 0.5, 0.5, 0.2463]], "relaxed_in": "r²SCAN", "starting_structure": "a calculated one from the Alexandria database"}, "ground_state": {"method": "r²SCAN", "program": "our DFT code", "energy_above_hull_meV_per_atom": 58, "magnetic_order": "ferromagnetic", "kind_of_order_is_decided_in_this_method": false}, "notes_on_the_results": {"notes": ["The remaining notes are on the crystal's structure and ground state.", "The magnetic order is undecided, since the lowest states are too close to rank with confidence. DFT often gives a metal weak moments that the real one lacks, so this one's may not be real."]}, "run_times": {"this_property": ["Our DFT code, r²SCAN single point with Bader charges (16 atoms, 1,176 k-points, spin-polarised): 2.4 min on 16 vCPUs (AMD EPYC)."]}}